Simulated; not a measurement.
{"step": "CH3OH* → CH2OH* + H*", "covered_by": "CH3*, 6 in the cell, or 5.9 a nm²", "face": "Ru(0001)", "about": "Part of a network of reactions for the thermal atomic layer deposition of Ru on itself. The slab was cut from the crystal at rev-vdW-DF2's lattice (a = 2.711, c = 4.276 Å), and is 6.4 Å thick, with its lowest 50% of atoms held. In rev-vdW-DF2's tests of this slab with Cl, CO and an adatom, a finer k-mesh than the energies' moved an energy of adsorption by up to 0.01 eV (0.5%), a wider cell (where the site was the same) by 0.01 eV (0.6%), and more held layers by 0.07 eV (3.3%), where the percentages are of those energies' mean size.", "method": "Plane-wave PAW DFT in our DFT code. rev-vdW-DF2 made the structures and vibrations, from starts that learned potentials proposed, and r²SCAN+rVV10, optB88-vdW and RPBE are single points on those structures. optB88-vdW is close kin to rev-vdW-DF2, so their agreement shows little. RPBE has no dispersion, so it binds large fragments too weakly, to the slab and to each other. A star marks what is adsorbed. Energies are electronic, with no zero-point energy unless they say so. PET-MAD ran with D3 dispersion. The slab is Ru64, with its lowest 32 atoms held, in a cell of 1.02 nm² by 22.5 Å, with a dipole correction. Its k-mesh is 2×2 shifted for structures and 3×3 shifted for energies, which are extrapolated from a Gaussian smearing of 0.2 eV. Each energy had a search for lower electronic states. rev-vdW-DF2's also tested for a magnet, and the other methods have spin only where it found one. In a bond or a structure the slab's atoms are marked (s) and the layer's (l), and z is from the slab's highest atom under the layer alone. Atoms count as bonded within 1.22 times the sum of their covalent radii plus 0.1 Å, and hollows of different stacking aren't told apart. Wavenumbers are with the slab held still, so by the reduced mass the stretch of a bond to one of its atoms is too low, by up to about half where that atom is much the lighter. The layer is held still too, so the stretch of a heavy atom's bond to one of its light atoms can be several times too low. The layer's copies are spectators, and whatever the equation names is added to them. Every structure has that same count, which stay whole on the slab but are arranged anew, and its energy is taken against the layer alone, as its own search arranged it, which needn't be the lowest way. What is added can squeeze the spectators into the rest of a small cell, which can cost more than on a wide face at this coverage. Only a metal atom that is added, bare or in a complex, may bond to spectators, and not if one of its ligands is their like. Any other bond to one counts as another species, and so as another step. Whether such a layer would form, or last at a process's temperature, isn't tested here. Each reactant and product is at its lowest found, in a cell of its own with the whole layer.", "the_layer_alone_in_rev-vdW-DF2": {"copies_by_their_bonds": {"C to 3 Ru": 4, "C to 2 Ru": 2}}, "search": "The learned potential PET-MAD began 18 scans and 40 guesses with the bonds half made, tried tops in 112 further arrangements of the spectators, and refined the lowest. DFT tried 3 of its lowest paths, and a lower one may exist. Moves between sites, of the spectators too, are taken to be faster than the step.", "known_errors": ["Against 15 barriers of small molecules on Ru, Rh, Ir and NiAl, derived from measurements (three are those of functionals that match molecular beams, one of them RPBE), the mean absolute error was 0.41 eV (46% of the mean size) in rev-vdW-DF2, 0.50 (55%) in r²SCAN+rVV10, 0.35 (39%) in optB88-vdW and 0.16 (18%) in RPBE. On average rev-vdW-DF2 put the 7 from the gas 0.56 eV (77%) too low, the 5 splittings on the surface 0.29 eV (31%) too low and the 3 recombinations 0.28 eV (22%) too high. In rev-vdW-DF2, 29 differences between them of over 0.2 eV (0.87 on average) were 58% off, and 86% had the right sign. So rev-vdW-DF2 missed our pass mark (0.2 eV and 25%, with differences under 50% off and 85% right in sign). RPBE met it. Trends between faces are barely tested. No measured case had a halogen, a precursor or a large ligand, or was on Mo or a silicide.", "That check is of clean faces. Among spectators only two values were checked, water's binding among O on Ru and CO's barrier to burning among O on Rh (with 0.44 of a layer, against the measured 0.5), and the mean absolute error was 0.18 eV (20% of the mean size) in rev-vdW-DF2, 0.33 (37%) in r²SCAN+rVV10, 0.18 (21%) in optB88-vdW and 0.27 (30%) in RPBE. These are too few for a pass.", "A lower arrangement may exist. A fragment that is no step's reactant has seldom had such a start.", "Of 161 random states and tops on covered faces, a search twice as long from another seed found one lower by over 0.1 eV for 29 (18%), by 1.12 eV at most, and only a higher one for 25. It found one for 1 of the 2 that had none.", "In 14 random cases with no spin in the narrower cells, VASP's r²SCAN+rVV10 gave the saddles' heights over their two ends within 0.008 eV of this program's on average (1.0% of their mean size), and 0.04 eV at worst."], "outcome": "The top is a saddle that was converged on DFT's forces, with a negative curvature along its mode. DFT relaxations from its two sides gave the structures before and after it. Those could stop at 0.05 eV/Å, so either may be a shelf and no true minimum.", "top_above_the_reactants_eV": {"covered": {"rev-vdW-DF2": 0.71, "r²SCAN+rVV10": 0.7, "optB88-vdW": 0.8, "RPBE": 0.91, "range": "0.21 eV, 27% of their mean size (0.10 eV without RPBE)"}, "clean": {"rev-vdW-DF2": 0.66, "r²SCAN+rVV10": 0.64, "optB88-vdW": 0.77, "RPBE": 0.88}}, "top_above_the_free_molecule_eV": {"covered": {"rev-vdW-DF2": 0.24, "r²SCAN+rVV10": 0.12, "optB88-vdW": 0.17, "RPBE": 1.14, "range": "1.02 eV, 244% of their mean size (0.12 eV without RPBE)", "signs": "agree"}, "clean": {"rev-vdW-DF2": -0.1, "r²SCAN+rVV10": -0.27, "optB88-vdW": -0.01, "RPBE": 0.76}}, "top_above_the_products_eV": {"covered": {"rev-vdW-DF2": 0.98, "r²SCAN+rVV10": 0.99, "optB88-vdW": 1.03, "RPBE": 0.94, "range": "0.09 eV, 9% of their mean size (0.05 eV without RPBE)"}, "clean": {"rev-vdW-DF2": 0.91, "r²SCAN+rVV10": 0.99, "optB88-vdW": 0.87, "RPBE": 0.81}}, "reaction_energy_eV": {"covered": {"rev-vdW-DF2": -0.27, "r²SCAN+rVV10": -0.29, "optB88-vdW": -0.23, "RPBE": -0.03, "range": "0.26 eV, 127% of their mean size (0.06 eV without RPBE)", "signs": "too near zero to tell"}, "clean": {"rev-vdW-DF2": -0.25, "r²SCAN+rVV10": -0.35, "optB88-vdW": -0.1, "RPBE": 0.07}}, "rise_of_the_top_from_the_clean_face_eV": {"rev-vdW-DF2": 0.35, "r²SCAN+rVV10": 0.4, "optB88-vdW": 0.18, "RPBE": 0.38, "range": "0.22 eV, 67% of their mean size (0.22 eV without RPBE)", "signs": "agree"}, "rates": {"about": "By transition-state theory, at kT/h over the highest in free energy of the top and the two sides, with no tunnelling, diffusion or count of equivalent paths. Where two fragments meet, a constant is per site, and is to be multiplied by both coverages. The adsorbate's atoms vibrate harmonically on a rigid slab, with imaginary modes and those under 50 cm⁻¹ raised to that, which understates the entropy of what is loosely bound. They leave out the layer's own vibrations and the entropy of its arrangements.", "°C": [200, 300, 400], "forward": {"rev-vdW-DF2_zero_point_change_to_the_top_eV": -0.14, "rev-vdW-DF2_prefactor_over_the_top_at_300_°C_per_s": "8.0e+11", "log10_rate_constant_per_s": {"rev-vdW-DF2": [5.8, 6.9, 7.7], "r²SCAN+rVV10": [5.9, 7.0, 7.8], "optB88-vdW": [4.8, 6.1, 7.0], "RPBE": [3.7, 5.1, 6.2], "range": [2.2, 1.9, 1.6], "range_without_RPBE": [1.1, 0.9, 0.8]}}, "backward": {"rev-vdW-DF2_zero_point_change_to_the_top_eV": 0.0, "rev-vdW-DF2_prefactor_over_the_top_at_300_°C_per_s": "1.5e+13", "log10_rate_constant_per_s": {"rev-vdW-DF2": [2.7, 4.6, 5.9], "r²SCAN+rVV10": [2.6, 4.5, 5.8], "optB88-vdW": [2.1, 4.1, 5.5], "RPBE": [3.1, 4.9, 6.2], "range": [1.0, 0.8, 0.7], "range_without_RPBE": [0.6, 0.5, 0.4]}}, "from_the_gas": {"about": "Of an ideal gas that is trapped at every collision, and then either leaves or takes this step, on 15 sites a nm². It assumes a free way to where the path begins, which may be a ready hole in the layer, so the real chance may be orders of magnitude lower.", "collisions_per_site_and_s_at_10_Pa": [14000.0, 13000.0, 12000.0], "log10_chance_per_collision_if_the_way_in_is_free": {"rev-vdW-DF2": [-6.4, -6.0, -5.6], "r²SCAN+rVV10": [-5.1, -4.9, -4.7], "optB88-vdW": [-5.6, -5.3, -5.1], "RPBE": [-16.0, -13.9, -12.4], "range": [10.9, 9.0, 7.7], "range_without_RPBE": [1.3, 1.1, 0.9]}}}, "in_rev-vdW-DF2": {"apart": {"CH3OH*": "O to 1 Ru", "CH2OH*": "C to 1 Ru; O to 1 Ru", "H*": "H to 3 Ru"}, "along_the_path": {"before": {"eV_against_the_top_on_the_structures_mesh": -0.68, "parting_C1–H4_Å": 1.11, "bonded": "O to 1 Ru"}, "top": {"eV_against_the_top_on_the_structures_mesh": 0.0, "parting_C1–H4_Å": 1.44, "bonded": "C to 1 Ru; H to 1 Ru; O to 1 Ru"}, "after": {"eV_against_the_top_on_the_structures_mesh": -0.83, "parting_C1–H4_Å": 2.49, "bonded": "C to 1 Ru; H to 3 Ru; O to 1 Ru"}}, "at_the_top": {"bonds_to_the_slab_Å": {"C1–Ru(s)": [2.29], "H4–Ru(s)": [1.66], "O5–Ru(s)": [2.26]}, "own_bonds_Å": {"C1–H2": 1.09, "C1–H3": 1.1, "C1–O5": 1.46, "O5–H6": 0.98}, "bader_charge_e": -0.12, "bader_charges_e": {"C1": 0.28, "H2": 0.04, "H3": 0.02, "H4": -0.01, "O5": -1.03, "H6": 0.57}, "work_function_eV": {"the_layer_alone": 3.84, "with_it": 3.75}, "wavenumbers_cm-1": "820i 161 168 222 291 306 491 594 744 859 1113 1212 1291 1399 1942 2914 3031 3510", "to_the_nearest_spectators_Å": ["H2–H(l) 2.15", "H6–C(l) 2.24", "O5–H(l) 2.30"], "structure_Å": "C1 0.00 0.00 2.25; H2 0.24 1.03 2.52; H3 0.31 -0.66 3.08; H4 1.10 -0.59 1.53; O5 -1.45 -0.10 2.16; H6 -1.76 -0.98 2.47; Ru(s) 0.60 -0.06 0.04; Ru(s) -2.06 -0.05 -0.02; H(l) -0.81 2.86 2.11; C(l) -3.36 -2.51 2.18; H(l) -2.85 1.68 2.56"}}, "notes": ["In RPBE the reactant lies above the free molecule at this structure, so barriers and rates from that state mean little there."], "doubts": ["The barrier to getting through the layer from the gas has no estimate here, and may be what limits this step."], "run_times": ["a search for a fragment's layers with the learned potential PET-MAD (120 atoms): 2,572 s on 16 vCPUs (AMD EPYC).", "anneals by molecular dynamics, and relaxations with a learned potential, and not DFT (88 atoms): 100 s on one shared H100.", "relaxations with a learned potential, and not DFT (88 atoms): 2 s on one shared H100.", "rev-vdW-DF2 relaxation of a slab in our DFT code, 4 runs (88 atoms): 51 to 123 s each on 16 vCPUs (AMD EPYC).", "rev-vdW-DF2 single point on a slab in our DFT code, with a search for lower electronic states, 3 runs (88 to 94 atoms): 33 to 297 s each on 16 vCPUs (AMD EPYC).", "a search for a fragment's poses with the learned potential PET-MAD (70 atoms): 134 s on 16 vCPUs (AMD EPYC).", "a search for a step's saddles with the learned potential PET-MAD, 2 runs (70 to 94 atoms): 579 to 1,841 s each on 16 vCPUs (AMD EPYC, Intel Xeon).", "a search for a fragment's poses among spectators with the learned potential PET-MAD (94 atoms): 599 s on 16 vCPUs (AMD EPYC).", "rev-vdW-DF2 search for a saddle and its ends in our DFT code, with the learned potential PET-MAD choosing the steps (94 atoms): 896 s on 16 vCPUs (Intel Xeon).", "r²SCAN+rVV10 single point on a slab in our DFT code, with a search for lower electronic states, 2 runs (88 to 94 atoms): 124 to 165 s each on 16 vCPUs (AMD EPYC).", "optB88-vdW single point on a slab in our DFT code, with a search for lower electronic states, 2 runs (88 to 94 atoms): 43 to 81 s each on 16 vCPUs (AMD EPYC, Intel Xeon).", "RPBE single point on a slab in our DFT code, with a search for lower electronic states, 2 runs (88 to 94 atoms): 45 to 123 s each on 16 vCPUs (AMD EPYC, Intel Xeon).", "rev-vdW-DF2 force constants of an adsorbate by finite differences in our DFT code (94 atoms): 592 s on 16 vCPUs (AMD EPYC)."]}